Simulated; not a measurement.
{"formula": "ZrPd", "space_group": "Cmcm", "property": "electric field gradients and quadrupole couplings", "method": {"name": "r²SCAN", "program": "dft", "known_error": "In our tests on 74 crystals, 83 quadrupole couplings of various elements lay typically 10% from the measured ones, and within 25% four times in five, though small ones can be far off."}, "notes": ["The gradients are for atoms at rest. Vzz is the tensor's principal value of largest size. A coupling is the size of eQVzz/h, for the isotope's tabulated quadrupole moment Q (Stone, IAEA, INDC(NDS)-0833, 2021)."], "values": {"sites": {"Zr": {"Vzz_1e21_V_per_m2": 1.94, "asymmetry": 0.65, "Vzz_axis": "along a", "isotope": "91Zr", "quadrupole_coupling_size_MHz": 8.25, "highest_NQR_line_MHz": 2.31}, "Pd": {"Vzz_1e21_V_per_m2": null}}}, "structure": {"cell": {"a": 3.369, "b": 10.413, "c": 4.338}, "sites": [["Zr", "4c", 0, 0.1408, 0.25], ["Pd", "4c", 0, 0.4109, 0.25]], "relaxed_in": "r²SCAN", "starting_structure": "a calculated one from the Materials Project"}, "ground_state": {"method": "r²SCAN", "program": "dft", "energy_above_hull_meV_per_atom": 0, "magnetic_order": "none"}, "notes_on_the_results": {"notes": ["In 10²¹ V/m², Vzz comes out as +9.22 (asymmetry 0.49) at Pd. That isn't given as a value, since it's what is left of large parts that cancel, on which our codes have disagreed."]}, "run_times": {"this_property": ["r²SCAN single point with electric field gradients, 2 runs (4 atoms): 7 s (4,992 k-points) and 33 s (13,068 k-points) on 16 vCPUs."]}}